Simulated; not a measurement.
{"formula": "HfTe2", "space_group": "P-3m1", "property": "relaxed structure and ground state", "method": {"name": "vdW-DF2", "program": "VASP 6.6.1", "in_general": "The crystal is relaxed with density functional theory in VASP, a plane-wave PAW code, using vdW-DF2, a nonlocal van der Waals functional, with spin. DFT starts from a learned potential's guess (PET-MAD or PET-OMat) where that lies near the starting structure, and from the starting structure too where the guess goes far. A few collinear magnetic orders are tried wherever a moment survives, and the relaxation keeps the starting symmetry unless such an order lowers it. All this is at 0 K, for perfectly ordered crystals, without zero-point energy, spin–orbit coupling or a Hubbard U. VASP gives the energies, forces and stresses, and our own optimiser moves the atoms and the cell, with the stress corrected for the finite cutoff."}, "values": {"volume_Å3_per_atom": 35.22, "density_g_per_cm3": 6.82, "formation_energy_eV_per_atom": -0.805, "band_gap_eV": 0.0, "magnetic_order": "none"}, "structure": {"cell": {"a": 4.153, "c": 7.072}, "sites": [["Hf", "1a", 0, 0, 0], ["Te", "2d", "1/3", "2/3", 0.2483]], "relaxed_in": "vdW-DF2", "starting_structure": "a calculated one from the Materials Project", "before_relaxation": {"space_group": "P-3m1", "cell": {"a": 3.992, "c": 7.032}, "sites": [["Hf", "1a", 0, 0, 0], ["Te", "2d", "1/3", "2/3", 0.2473]]}}, "notes_on_the_results": {"notes": ["Relaxed HfTe₂: space group P-3m1, 3 atoms in the primitive cell, 35.22 Å³ per atom, 6.82 g/cm³", "Neighbours: Hf has 6 Te at 2.97 Å [HfTe₆ octahedron]. Te has 3 Hf at 2.97 Å.", "The strongest bonds, judged by their lengths, form layers, and the shortest contact between those is Te–Te at 4.29 Å.", "Formation energy: −0.805 eV per atom, from hcp Hf (space group P6_3/mmc) and trigonal Te (space group P3_121).", "Magnetism: no moments. No lower state came from starting with parallel spins.", "Band gap (vdW-DF2): none, or under 0.05 eV, as the valence and conduction bands touch or nearly do. The density of states at the Fermi level, averaged over about 0.1 eV, is 0.04 per eV per atom."]}, "run_times": {"this_calculation": ["VASP, vdW-DF2 single point, 3 runs (3 atoms, light settings): from 30 s (75 k-points, spin-polarised) to 61 s (288 k-points, spin-polarised) on 16 vCPUs, summing to 2.1 min.", "The learned potential PET-OMat, finite-difference Hessian to precondition DFT's relaxation, 2 runs (3 atoms): 8 to 12 s each on 4 vCPUs (AMD EPYC).", "VASP, vdW-DF2 relaxation, 2 runs (3 atoms): 2.0 min (243 k-points, 5 steps) and 3.9 min (1,352 k-points, 3 steps) on 16 vCPUs (AMD EPYC).", "VASP, vdW-DF2 single point with band energies (3 atoms, 450 k-points, bands at 645 k-points): 84 s on 16 vCPUs (Intel Xeon).", "Together these used 2.5 vCPU-hours."]}}